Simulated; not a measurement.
{"formula": "NaOsO3", "space_group": "Pnma", "property": "the elastic constants, and the bulk, shear and Young's moduli", "method": {"name": "small strains, starting from the crystal as relaxed in LAK", "program": "VASP 6.6.1", "run_in": "LAK", "as_run": ["VASP strained the relaxed crystal, in LAK."], "in_general": "The cell is strained slightly along each independent direction, its atoms are relaxed, and the elastic constants are read from the stresses, in the ground state's own method and magnetic order. The moduli are Hill's means for a dense polycrystal at 0 K. They say how a perfect crystal gives at first, and nothing of when it yields or breaks. Our DFT code, VASP or ABINIT gives the forces and stresses, and our own scripts fit the constants to them. Outside our DFT code they also relax the atoms, and they correct VASP's stress for its cutoff."}, "notes": ["VASP strained the relaxed crystal, in LAK."], "structure": {"cell": {"a": 5.411, "b": 7.596, "c": 5.336}, "sites": [["Na", "4c", 0.044, 0.25, 0.4894], ["Os", "4a", 0, 0, 0], ["O", "4c", 0.481, 0.25, 0.5897], ["O", "8d", 0.2054, 0.5458, 0.7033]], "relaxed_in": "LAK", "starting_structure": "a calculated one from the Materials Project"}, "values": {"bulk_modulus_in_GPa": 172, "shear_modulus_in_GPa": 99, "Young's_modulus_in_GPa": 250}, "notes_on_the_results": {"notes": ["Elastic constants in GPa (atoms relaxed under strains of about 1%, x along a and y in the plane of a and b): C₁₁ = 310, C₁₂ = 79.1, C₁₃ = 154, C₂₂ = 381, C₂₃ = 60.4, C₃₃ = 275, C₄₄ = 73.1, C₅₅ = 150, C₆₆ = 80.6.", "A polycrystal, by Hill's mean: bulk modulus 172 GPa, shear modulus 99.4 GPa, Young's modulus 250 GPa, Poisson's ratio 0.26."]}, "run_times": {"this_calculation": ["The learned potential PET-OMat, finite-difference Hessian to precondition DFT's relaxation, 7 runs (20 atoms): 11 to 12 s each on 4 vCPUs (Intel Xeon), summing to 78 s.", "VASP, LAK relaxation in a fixed cell for the elastic constants, 4 runs (20 atoms, 96 k-points, spin-polarised): from 18 min (5 steps) to 64 min (8 steps) on 32 vCPUs (AMD EPYC), summing to 2.2 h.", "VASP, LAK relaxation in a fixed cell for the elastic constants, 3 runs (20 atoms, 96 k-points, spin-polarised): from 14 min (3 steps) to 53 min (6 steps) on 16 vCPUs, summing to 1.8 h.", "Together these used 100 vCPU-hours."]}}